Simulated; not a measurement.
{"formula": "La2Ir2Ga", "space_group": "C2/c", "property": "electric field gradients and quadrupole couplings", "method": {"name": "r²SCAN", "program": "dft", "known_error": "These runs use's own PAW data, which differ from the ground state's."}, "notes": ["The gradients are for atoms at rest. Vzz is the tensor's principal value of largest size. A coupling is the size of eQVzz/h, for the isotope's tabulated quadrupole moment Q (Stone, IAEA, INDC(NDS)-0833, 2021).", "Spin–orbit coupling is left out, which can move the gradients at and beside Ir. In our tests it moved some heavy elements' by next to nothing, and Bi's in Bi₂Se₃ by over half."], "caution": "Some of these results are doubtful; see the notes after them.", "structure": {"cell": {"a": 10.14, "b": 5.698, "c": 7.921, "beta": 103.93}, "sites": [["La", "8f", 0.146, 0.152, 0.1472], ["Ir", "8f", 0.1331, 0.3624, 0.5064], ["Ga", "4e", 0, 0.6277, 0.25]], "relaxed_in": "r²SCAN", "starting_structure": "a calculated one from the Alexandria database"}, "values": {"sites": {"La": {"Vzz_1e21_V_per_m2": 14.3, "asymmetry": 0.86, "isotope": "139La", "quadrupole_coupling_size_MHz": 71.1, "highest_NQR_line_MHz": 14.0}, "Ir": {"Vzz_1e21_V_per_m2": 37.8, "asymmetry": 0.72, "Vzz_axis": "at 86° to its shortest bond (to Ga)", "isotope": "191Ir", "quadrupole_coupling_size_MHz": 745, "highest_NQR_line_MHz": 404}, "Ga": {"Vzz_1e21_V_per_m2": -5.26, "asymmetry": 0.16, "isotope": "69Ga", "quadrupole_coupling_size_MHz": 21.8, "highest_NQR_line_MHz": 10.9}}}, "ground_state": {"method": "r²SCAN", "program": "dft", "energy_above_hull_meV_per_atom": 0, "magnetic_order": "none"}, "notes_on_the_results": {"notes": ["By Löwdin's projections in the DFT code, Ir's d orbitals hold 8.08 electrons, and dxy + dx²−y² − (dxz + dyz)/2 − dz² is −0.14, with z along the axis of Vzz. These counts move charge from anions to cations, so they compare only between sites with like neighbours, and to about 0.03 electron. A positive imbalance makes Vzz more positive, but uneven p orbitals, which aren't counted, often outweigh it.", "The gradient at Ir is less sure than the known error says.", "At La and Ga, a coarser mesh of k-points may change the gradient by up to a quarter, or by 0.04 × 10²¹ V/m² where it is small.", "Where the asymmetry is near 1, Vzz's sign and axis say little."]}, "run_times": {"this_property": ["r²SCAN single point with electric field gradients (10 atoms, 1,920 k-points): 3.6 min on 16 vCPUs (Intel Xeon).", "r²SCAN single point with electric field gradients on a coarser k-mesh as a check (10 atoms, 810 k-points): 2.1 min on 4 vCPUs (Intel Xeon).", "r²SCAN single point (10 atoms, 400 k-points): 20 s on 16 vCPUs (AMD EPYC).", "Together these used 72 vCPU-minutes."]}}